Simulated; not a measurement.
{"formula": "Sc2Co7", "space_group": "C2/m", "property": "electric field gradients and quadrupole couplings", "method": {"name": "r²SCAN", "program": "dft", "known_error": "In our tests on 74 crystals, none a known magnet or with a U, 83 quadrupole couplings lay typically 10% from the measured ones, but small ones can be far off, and in four salts with nearly degenerate d orbitals Fe's Mössbauer splittings were mostly 1.6 to 3 times too large."}, "notes": ["The gradients are for atoms at rest. Vzz is the tensor's principal value of largest size. A coupling is the size of eQVzz/h, for the isotope's tabulated quadrupole moment Q (Stone, IAEA, INDC(NDS)-0833, 2021). A site's number counts its element's sites in the structure's order.", "The gradients are those of the magnetic state, whose order, uneven filling of the orbitals or slight distortion can give a site a gradient or an asymmetry that the structure's symmetry forbids. Where it makes a site's atoms differ, the largest is given. An NQR line leaves out the hyperfine field of that order, which would split it.", "The remaining notes are on the crystal's structure and ground state.", "r²SCAN puts the magnetic metals Cr, Fe and Co too low in energy beside many of their compounds, so one that has been made can seem unstable, most of all where that element is among its competing phases.", "r²SCAN can give a metal moments that are too large, or that the real one lacks, and can choose the wrong order."], "caution": "Some of these results are doubtful; see the notes after them.", "structure": {"cell": {"a": 4.686, "b": 8.212, "c": 6.232, "beta": 103.68}, "sites": [["Sc", "4i", 0.404, 0, 0.7345], ["Co", "2a", 0, 0, 0], ["Co", "4e", 0.25, 0.25, 0], ["Co", "8j", 0.1193, 0.1694, 0.3464]], "relaxed_in": "r²SCAN", "starting_structure": "a calculated one, made by putting other elements into a structure from the Materials Project or the Crystallography Open Database and relaxing it with the learned potential PET-OMat"}, "values": {"sites": {"Sc": {"Vzz_1e21_V_per_m2": 2.57, "asymmetry": 0.04, "Vzz_axis": "along c", "isotope": "45Sc", "quadrupole_coupling_size_MHz": 13.7, "highest_NQR_line_MHz": 2.93}, "Co1": {"Vzz_1e21_V_per_m2": 4.11, "asymmetry": 0.83, "isotope": "59Co", "quadrupole_coupling_size_MHz": 41.7, "highest_NQR_line_MHz": 8.29}, "Co2": {"Vzz_1e21_V_per_m2": -4.05, "asymmetry": 0.7, "isotope": "59Co", "quadrupole_coupling_size_MHz": 41.2, "highest_NQR_line_MHz": 8.36}, "Co3": {"Vzz_1e21_V_per_m2": -2.78, "asymmetry": 0.68, "isotope": "59Co", "quadrupole_coupling_size_MHz": 28.2, "highest_NQR_line_MHz": 5.75}}}, "ground_state": {"method": "r²SCAN", "program": "dft", "energy_above_hull_meV_per_atom": 42, "magnetic_order": "ferromagnetic"}, "notes_on_the_results": {"notes": ["At Co1, Co2 and Co3, a coarser mesh of k-points may change the gradient by up to a quarter, or by 0.04 × 10²¹ V/m² where it is small.", "Where the asymmetry is near 1, Vzz's sign and axis say little.", "The remaining notes are on the crystal's structure and ground state.", "The search of magnetic orders also led to another form, with space group Fmmm and 13.02 Å³ per atom, which is 16 meV per atom lower.", "Another structure of this formula, one built by analogy with a form of Sc₂Ni₇, in space group P6_3/mmc, lies 17 meV per atom below the crystal."]}, "run_times": {"this_property": ["r²SCAN single point with electric field gradients, 2 runs (9 atoms, spin-polarised): 2.1 min (1,728 k-points) and 4.3 min (3,600 k-points) on 16 vCPUs (AMD EPYC)."]}}